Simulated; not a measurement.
{"formula": "Sc2SbN", "space_group": "P4/nmm", "property": "plasma frequency and Fermi velocity", "method": {"name": "r²SCAN", "program": "The DFT code and BoltzTraP2 26.3.1", "known_error": "In our tests on 28 metals, its plasma frequencies missed the measured ones by 13% in the median and were mostly too high, most of all in the magnets Fe and FeSn, at 1.7 and 2.6 times the measured."}, "notes": ["BoltzTraP2 interpolated the bands from 6060 irreducible k-points. The sums over the Fermi surface are at 300 K, without spin–orbit coupling. The plasma frequency is Drude's, unscreened. All electrons are taken to have one mean free path λ, which isn't calculated. Correlations that make electrons heavier are left out."], "caution": "The crystal's structure or ground state is in some doubt; see the notes after the results.", "values": {"plasma_frequency_eV": 1.6, "rms_fermi_velocity_1e5_m_per_s": 4.44, "resistivity_times_mean_free_path_1e-16_ohm_m2": 89.7, "lowest_plasma_frequency_eV": 1.53, "highest_plasma_frequency_eV": 1.64, "resistivity_times_mean_free_path_along_best_axis_1e-16_ohm_m2": 83.6, "resistivity_times_mean_free_path_along_worst_axis_1e-16_ohm_m2": 105}, "structure": {"origin_choice": 2, "cell": {"a": 4.206, "c": 8.46}, "sites": [["Sc", "2a", 0.75, 0.25, 0], ["Sc", "2c", 0.25, 0.25, 0.3156], ["Sb", "2c", 0.25, 0.25, 0.6787], ["N", "2c", 0.25, 0.25, 0.0718]], "relaxed_in": "r²SCAN", "starting_structure": "a calculated one from the Alexandria database"}, "ground_state": {"method": "r²SCAN", "program": "dft", "energy_above_hull_meV_per_atom": 86, "magnetic_order": "none"}, "notes_on_the_results": {"notes": ["The plasma frequency is 1.64 eV in the ab plane and 1.53 along c, with a root mean square of 1.60. On their own k-mesh, these sums have 0.093 states per eV and atom at the Fermi level.", "The resistivity times λ is 83.6 × 10⁻¹⁶ Ω m² in the ab plane and 105 along c, with a harmonic mean of 89.7.", "The remaining notes are on the crystal's structure and ground state.", "The ground state's bands, in r²SCAN, touch or overlap only slightly, and that functional can close a real gap."]}, "run_times": {"this_property": ["r²SCAN single point with band energies, 2 runs (8 atoms, 294 k-points): 12 s (bands at 60 k-points) and 22 s (bands at 140 k-points) on 4 vCPUs (AMD EPYC).", "r²SCAN single point with band energies, 11 runs (8 atoms, 294 k-points): from 8 s (bands at 354 k-points) to 28 s (bands at 2,020 k-points) on 16 vCPUs (AMD EPYC), summing to 2.6 min.", "BoltzTraP2, band interpolation and Boltzmann transport, 5 runs (8 atoms): from 4 s (5 bands, 60 irreducible k-points) to 43 s (6 bands, 2,176 irreducible k-points) on 4 vCPUs (AMD EPYC), summing to 66 s.", "BoltzTraP2, band interpolation and Boltzmann transport (8 atoms, 6 bands, 6,060 irreducible k-points): 3.2 min on 32 vCPUs (AMD EPYC).", "Together these used 2.5 vCPU-hours."]}}